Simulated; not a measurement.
{"formula": "C10H14O2", "space_group": "Cc", "property": "refractive index and optical absorption", "method": {"name": "r²SCAN+rVV10 by independent particles, moved to HSE06's gap, without excitons, local fields, phonons or spin–orbit coupling", "program": "dft", "known_error": "In our tests on three crystals of molecules or rare-gas atoms the refractive index was 6 to 9% too high, partly because their relaxed cells are denser than the measured ones."}, "notes": ["Local fields, which are strong in a molecule or a molecular ion, would lower the index most along its bonds, and can halve the birefringence, though they hardly changed a carbonate's.", "The onsets rest on HSE06's gap, which is too narrow in such crystals, and leave out excitons, which lower a real edge and so take back much of that error, or reverse it. In our two tests, that gap lay 0.3 and 0.4 eV above the measured edge of absorption.", "Coordinates of k are in the reciprocal axes of the conventional cell.", "The remaining notes are on the crystal's structure and ground state.", "In a crystal of molecules, the gap in r²SCAN+rVV10 was typically 35 to 45% narrower than by G₀W₀ in our tests."], "values": {"refractive_index_at_long_wavelengths": 1.63, "electronic_permittivity": 2.67, "refractive_index_at_589_nm": 1.65, "refractive_index_at_589_nm_by_polarisation": {"along b": 1.57, "at 7° from c": 1.66, "nearly perpendicular to the bc plane": 1.72}, "birefringence_at_long_wavelengths": 0.137, "birefringence_at_589_nm": 0.15, "abbe_number": 51, "onset_of_direct_absorption_at_1_per_μm_eV": 6.07, "onset_above_band_gap_eV": 0.06, "onset_of_direct_absorption_at_10_per_μm_eV": 6.13, "direct_absorption_at_589_nm_per_μm": 0, "efficiency_of_an_ideal_solar_cell_0.5_μm_thick_by_direct_absorption_percent": 0.0}, "structure": {"cell": {"a": 11.809, "b": 8.929, "c": 8.111, "beta": 99.51}, "sites": [["C", "4a", 0, 0.0754, 0], ["C", "4a", 0.0718, 0.2192, 0.005], ["C", "4a", 0.1155, 0.2479, 0.838], ["C", "4a", 0.129, 0.4145, 0.804], ["C", "4a", 0.1665, 0.2145, 0.1546], ["C", "4a", 0.2282, 0.1653, 0.8474], ["C", "4a", 0.2792, 0.2116, 0.1504], ["C", "4a", 0.2915, 0.1638, 0.702], ["C", "4a", 0.3202, 0.2238, 0.9866], ["C", "4a", 0.423, 0.1378, 0.9455], ["H", "4a", 0.0146, 0.3117, 0.0254], ["H", "4a", 0.0508, 0.0223, 0.4761], ["H", "4a", 0.0456, 0.4683, 0.7709], ["H", "4a", 0.0533, 0.1995, 0.7367], ["H", "4a", 0.1385, 0.2109, 0.2756], ["H", "4a", 0.1761, 0.4329, 0.7004], ["H", "4a", 0.1751, 0.4727, 0.9135], ["H", "4a", 0.2155, 0.0462, 0.8749], ["H", "4a", 0.3399, 0.2078, 0.2666], ["H", "4a", 0.3367, 0.3424, 0.9619], ["H", "4a", 0.4221, 0.0206, 0.9839], ["H", "4a", 0.4241, 0.4174, 0.4027], ["H", "4a", 0.4706, 0.442, 0.6195], ["H", "4a", 0.5069, 0.1874, 0.9886], ["O", "4a", 0.2573, 0.1756, 0.5539], ["O", "4a", 0.4049, 0.144, 0.7625]], "relaxed_in": "r²SCAN+rVV10", "starting_structure": "a measured one from the Crystallography Open Database"}, "ground_state": {"method": "r²SCAN+rVV10", "program": "dft", "energy_above_hull_meV_per_atom": 145, "magnetic_order": "none"}, "notes_on_the_results": {"notes": ["Every transition is moved up by 1.01 eV, which makes the least direct gap 6.02 eV, as in HSE06. That is also its band gap.", "The transition across r²SCAN+rVV10's least direct gap, at the zone-boundary point k = (1, 0, 0), is forbidden or nearly so: its Kane energy 2|p|²/m is under 0.01 eV. The first transition at that point whose mean Kane energy is 1 eV or more lies 0.11 eV higher.", "Some polarisation reaches 1 per μm at 6.05 eV, and at 6.36 eV all of them do, a spread of 0.31 eV. The first polarisation lies nearly perpendicular to the bc plane and the last along b, 90° apart.", "Up to 13 eV, the mean ε₂, smoothed by 0.1 eV, has peaks of 2.7 at 6.5 eV, 1.3 at 7.8 eV and 3.6 at 12.7 eV.", "The remaining notes are on the crystal's structure and ground state.", "Its volume ends 6% smaller than in the measured structure from which it began. The calculation leaves out thermal and zero-point expansion."]}, "run_times": {"this_property": ["HSE06 single point with band energies (52 atoms, 18 k-points, bands at 4 k-points): 98 s on 16 vCPUs (Intel Xeon).", "r²SCAN+rVV10 single point with independent-particle optics (52 atoms, 48 k-points, 178 bands, k·p interpolation between the k-points): 54 s on 16 vCPUs (Intel Xeon).", "r²SCAN+rVV10 single point with independent-particle optics (52 atoms, 48 k-points, 1 k-point for the optics, 79 empty bands): 37 s on 16 vCPUs (Intel Xeon).", "Together these used 50 vCPU-minutes."]}}